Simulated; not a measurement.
{"formula": "Ba2CaFeV2F14", "space_group": "C2/c", "property": "magnetic ground state among collinear orders", "method": {"name": "r²SCAN+U (U = 2.5 eV on Fe and 1 eV on V)", "program": "dft", "known_error": "On oxides and halides with a U in our tests, it told rightly whether a magnet has a net moment or is an antiferromagnet in 158 of 184, missed measured ordered moments by 0.3 μB on average, and gave an order to 10 of 11 that really have none. Its competing phases and elements may have used any of our builds. Put on one zero, their energies agreed within 0.13 meV per atom in nine of ten, but about one magnetic run in fifty ended in another state."}, "notes": ["The moments are spins alone, and a site's is that within a sphere whose radius is about 0.4 of its atom's shortest bond.", "A label such as F2 counts that element's sites, in the structure's order.", "In our tests on five chlorides and bromides, the gap in r²SCAN with a U was up to 1.5 eV too narrow. We have tested no fluoride, whose gap may be several eV too narrow."], "caution": "Some of these results are doubtful; see the notes after them.", "values": {"magnetic_order": "ferrimagnetic", "kind_of_order_is_decided_in_this_method": true, "net_moment_μB_per_formula_unit": 0.0, "site_moments_μB": {"Fe": 3.42, "V": -1.51, "F2": 0.04}, "list_of_orders": [{"order": "the ground state's order (spins opposed in all of the Fe–V pairs at 3.68 Å, none of the V–V pairs at 4.94 Å and all of the Fe–V pairs at 5.49 Å)", "energy_meV_per_magnetic_atom": -5.9}, {"order": "spins opposed in all of the Fe–V pairs at 3.68 Å, all of the V–V pairs at 4.94 Å and all of the Fe–V pairs at 5.49 Å", "energy_meV_per_magnetic_atom": -5.9}, {"order": "spins opposed in all of the Fe–V pairs at 3.68 Å, none of the V–V pairs at 4.94 Å and none of the Fe–V pairs at 5.49 Å", "energy_meV_per_magnetic_atom": -5.8}, {"order": "parallel spins", "energy_meV_per_magnetic_atom": 0}]}, "structure": {"cell": {"a": 13.733, "b": 5.376, "c": 14.917, "beta": 91.46}, "sites": [["Ba", "8f", 0.1912, 0.4517, 0.1213], ["Ca", "4e", 0, 0.943, 0.25], ["Fe", "4a", 0, 0, 0], ["V", "8f", 0.1204, 0.4998, 0.3761], ["F", "8f", 0.0104, 0.4101, 0.6577], ["F", "8f", 0.0546, 0.0851, 0.1191], ["F", "8f", 0.0851, 0.3212, 0.4837], ["F", "8f", 0.1255, 0.2169, 0.2949], ["F", "8f", 0.1293, 0.2007, 0.9525], ["F", "8f", 0.1607, 0.2862, 0.7764], ["F", "8f", 0.2471, 0.0594, 0.5898]], "relaxed_in": "r²SCAN+U (U = 2.5 eV on Fe and 1 eV on V)", "starting_structure": "a calculated one from the Materials Project"}, "ground_state": {"method": "r²SCAN+U", "program": "dft", "energy_above_hull_meV_per_atom": 0}, "notes_on_the_results": {"notes": ["By their coarse meshes of k-points, the list's energies can be several meV off.", "Spins are opposed in all of the Fe–V pairs at 3.68 Å and in none of the V–V pairs at 4.94 Å.", "This is the lowest state found from 22 collinear starts. The list's distances and energies, per Fe or V atom, are from rougher runs with fewer k-points, on the structure relaxed from parallel spins. With the full k-points, and relaxed only where that promised a gain, this state lies 5.9 meV per Fe or V atom below parallel spins. Relaxing this order promised next to no gain, so its structure is the one to which the parallel start relaxed. The list leaves out further states, from −5.8 up.", "The electrons with a U may settle in several states, and this is the lowest that a search found in this cell."]}}